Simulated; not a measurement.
{"formula": "Cs3CdCl5", "space_group": "I4/mcm", "property": "relaxed structure and formation energy", "method": {"name": "r²SCAN+rVV10", "program": "dft", "known_error": "On compounds with a large volume per atom in our tests, it missed measured formation enthalpies by 0.06 eV per atom and volumes by 1.7% on average. Its competing phases and elements may have used one too. Put on one zero, their energies agreed within 0.13 meV per atom in nine of ten, but about one magnetic run in fifty ended in another state."}, "notes": ["A learned potential took the relaxation's first steps, and DFT finished it. No distortion of lower symmetry was looked for, except any that an order of spins or orbitals brings, so the crystal may be unstable against one.", "The hull is built from a list of measured and predicted phases of these elements, in the same method. Most of those were relaxed by a learned potential and then loosely by DFT, which in a few left the potential's cell as it was.", "A label such as Cs1 counts that element's sites, in the structure's order.", "The formation energy is relative to bcc Cs, hcp Cd and Cl₂ molecules.", "Our list of phases has no other structure of this formula, so none was compared.", "The gap of a halide in r²SCAN+rVV10 is typically 25 to 35% too narrow, by our tests."], "structure": {"cell": {"a": 9.035, "c": 15.183}, "sites": [["Cs", "4a", 0, 0, 0.25], ["Cs", "8h", 0.156, 0.656, 0], ["Cd", "4b", 0, 0.5, 0.25], ["Cl", "4c", 0, 0, 0], ["Cl", "16l", 0.1532, 0.6532, 0.3479]], "relaxed_in": "r²SCAN+rVV10", "before_relaxation": {"source": "a calculated one from the Materials Cloud three-dimensional crystals database, as copied in the data set Massive Atomic Diversity", "space_group": "I4/mcm", "cell": {"a": 9.074, "c": 15.131}, "sites": [["Cs", "4a", 0, 0, 0.25], ["Cs", "8h", 0.1596, 0.6596, 0], ["Cd", "4b", 0, 0.5, 0.25], ["Cl", "4c", 0, 0, 0], ["Cl", "16l", 0.1507, 0.6507, 0.3491]]}}, "values": {"formation_energy_eV_per_atom": -2.054, "energy_above_hull_meV_per_atom": 28, "cohesive_energy_eV_per_atom": 3.19, "band_gap_eV": 4.13, "gap_is_direct": true, "least_direct_gap_eV": 4.13, "density_g_per_cm3": 3.69, "volume_Å3_per_atom": 34.43, "magnetic_order": "none", "dimensions_of_bonding": 3, "is_polar": false, "nearest_neighbours_Å": {"Cd–Cl": 2.46, "Cs–Cl": 3.36}, "neighbours": {"Cs1": "10 Cl (8 at 3.73 and 2 at 3.80 Å)", "Cs2": "8 Cl (2 at 3.36, 2 at 3.41 and 4 at 3.62 Å)", "Cd": "4 Cl at 2.46 Å [CdCl₄ tetrahedron]", "Cl1": "6 Cs (4 at 3.41 and 2 at 3.80 Å)", "Cl2": "1 Cd at 2.46 Å and 5 Cs (1 at 3.36, 2 at 3.62 and 2 at 3.73 Å)"}, "shortest_distances_of_other_pairs_Å": {"Cs–Cs": 3.99}, "lowest_mixture_of_other_formulas": [{"formula": "Cs2CdCl4", "space_group": "I4/mmm", "share_of_atoms": 0.778, "formation_energy_eV_per_atom": -2.007}, {"formula": "CsCl", "space_group": "Pm-3m", "share_of_atoms": 0.222, "formation_energy_eV_per_atom": -2.341, "structure_is_from": "the Materials Project"}], "energy_above_that_mixture_meV_per_atom": 28}, "notes_on_the_results": {"notes": ["The relaxed crystal is itself among the listed phases, one built by analogy with a form of Cs₃ZnCl₅.", "No moments survive from a start with parallel spins.", "The band gap is direct, at Γ."]}, "run_times": {"relaxation_and_ground_state": ["r²SCAN+rVV10 single point, 2 runs (18 atoms): 26 s (16 k-points, spin-polarised) and 26 s (75 k-points) on 4 vCPUs (AMD EPYC).", "r²SCAN+rVV10 relaxation (18 atoms, 16 k-points, 6 steps): 11 s on 16 vCPUs (AMD EPYC).", "r²SCAN+rVV10 single point with band energies, 2 runs (18 atoms, 16 k-points): 8 s (bands at 17 k-points) and 13 s (bands at 37 k-points) on 16 vCPUs (AMD EPYC).", "Together these used 12 vCPU-minutes."]}}